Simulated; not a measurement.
{"formula": "YSi3N5", "space_group": "P2_12_12_1", "property": "point defect", "of": {"defect": "N vacancy", "site": ["N", "4a", 0.183, 0.7045, 0.6994]}, "method": {"name": "r²SCAN supercell at one k-point, searched from several starting structures in PBEsol, corrected for its size, and set against HSE06's band edges", "program": "VASP 6.6.1, with our DFT code for the band edges and the permittivity, and pydefect 0.10.1 for the correction", "known_error": "Seven anion vacancies' levels were 0.6 eV from measured ones on average; formation energies were 0.5 eV off for Schottky and Frenkel pairs, nearly all in halides, and a like calculation of neutral oxygen vacancies was 0.8 eV off."}, "notes": ["The remaining notes are on the crystal's structure and ground state.", "The gap in r²SCAN is typically 20 to 30% too narrow, by our tests."], "caution": "Some of these results are doubtful; see the notes after them.", "structure": {"cell": {"a": 4.715, "b": 7.74, "c": 11.158}, "sites": [["Y", "4a", 0.0034, 0.0536, 0.3201], ["Si", "4a", 0.0039, 0.7914, 0.5824], ["Si", "4a", 0.0318, 0.6626, 0.8354], ["Si", "4a", 0.0412, 0.9634, 0.0399], ["N", "4a", 0.0782, 0.8431, 0.9163], ["N", "4a", 0.1812, 0.8819, 0.1693], ["N", "4a", 0.183, 0.7045, 0.6994], ["N", "4a", 0.2048, 0.4782, 0.9002], ["N", "4a", 0.2275, 0.1452, 0.9839]], "relaxed_in": "r²SCAN", "starting_structure": "a guess, made by putting other elements into another crystal's structure, and relaxing or resizing it with learned potentials"}, "values": {"host_band_gap_eV": 5.14, "stable_charges": [3, 1, -1, -2, -3], "further_charges_may_be_stable": true, "transition_levels": [{"charges": "+3/+1", "above_valence_band_eV": 1.22, "below_conduction_band_eV": 3.92}, {"charges": "+1/-1", "above_valence_band_eV": 3.62, "below_conduction_band_eV": 1.52}, {"charges": "-1/-2", "above_valence_band_eV": 4.84, "below_conduction_band_eV": 0.31}, {"charges": "-2/-3", "above_valence_band_eV": 4.9, "below_conduction_band_eV": 0.24}], "formation_energy_with_fermi_level_at_valence_band_top_eV": {"+3": -3.76, "+2": -2.09, "+1": -1.32, "0": 2.35, "-1": 5.93, "-2": 10.77, "-3": 15.67}, "formation_energy_with_fermi_level_in_mid_gap_eV": 1.26, "growth_for_these_energies": {"favours_the_defect": "most", "chemical_potentials_from_elements_at_0_K_eV": {"N": -2.25}, "in_equilibrium_with": ["the phases into which the crystal would decompose, in its place", "elemental Si", "solid Si₃N₄ from the Materials Project"]}, "opposite_growth": {"chemical_potentials_from_elements_at_0_K_eV": {"N": -1.03}, "in_equilibrium_with": ["the phases into which the crystal would decompose, in its place", "N₂ gas at 1000 K and 1 bar"], "adds_to_formation_energy_eV": 1.22}, "unpaired_electrons": {"+3": 0, "+1": 0, "-1": 0, "-2": 1, "-3": 0}, "capture_of_a_carrier": {"charge_before": 3, "captures": "electron", "zero_phonon_line_eV": 3.47, "relaxation_energy_eV": 1.95, "mean_phonon_energy_meV": 52, "huang_rhys_factor": 37.3, "classical_barrier_to_nonradiative_capture_eV": 0.3, "emission_peak_if_radiative_eV": 1.52, "emission_width_at_300_K_eV": 0.86}}, "ground_state": {"method": "r²SCAN", "program": "our DFT code", "energy_above_hull_meV_per_atom": 31, "magnetic_order": "none"}, "notes_on_the_results": {"notes": ["Charges from +3 to −3 were calculated, in a supercell of 72 atoms whose images lie 9.1 Å apart. There, at one mean-value k-point, away from Γ, VASP relaxed 22 defect structures with PBEsol, and then, with r²SCAN, the best at each charge that the defect held. A relaxation stops, often at its first step in the second functional, once it is predicted to gain under 4 meV more in the first or 8 meV in the second, and that gain is counted. One that runs out of steps may have up to 50 meV left. The size correction (after Kumagai and Oba) uses a static permittivity of 12.4 to 17.3 by axis. Of three sites it is on the one that is lowest at a charge of +3, by 0.45 and 0.66 eV in PBEsol. Its other charges were started only there, and on another site its levels may differ. Of the five sites that N has, only three were calculated.", "Aligned by the mean electrostatic potential, HSE06's valence-band top lies 0.61 eV below r²SCAN's, and its conduction-band bottom 0.21 eV above r²SCAN's, whose gap is 4.33 eV with the supercell's settings. Unless it is said below, a deep level stays put while those edges move, so its depth changes by that edge's shift.", "The level (+3/+1) takes more than one electron at once (negative U), and there the charge +2 lies 0.45 eV higher. The level (+1/−1) takes more than one electron at once, but there the charge 0 lies 0.04 eV higher, so near that a negative U isn't shown.", "At a charge of +3, one Si atom nearby moves 1.0 Å away from the site, and then has 4 N at 1.63 to 1.93 Å. At a charge of +1, its 2 nearest Si (at first 1.70 Å away) move about 0.1 Å inwards. At a charge of −1, its 2 nearest Si (at first 1.70 Å away) move by up to 0.1 Å outwards and 0.3 Å inwards. At a charge of −2, with one unpaired electron and 59% of the atoms' spin on one Y, its 2 nearest Si (at first 1.70 Å away) move by up to 0.3 Å inwards. At a charge of −3, its 2 nearest Si (at first 1.70 Å away) move about 0.2 Å inwards.", "These energies put the crystal 31 meV per atom above its competing phases of other formulas, so it is taken as level with them, which narrows the chemical potentials' range or fixes them.", "At a charge of +3 the defect can capture an electron from the conduction-band bottom, which frees 3.47 eV. The atoms then move, by 6.7 amu^½ Å in mass-weighted distance, and give 1.95 eV to phonons, so the emission peaks at 1.52 eV. Of that relaxation, 0.14 eV is the correction for the cell's size, mostly for the ions' polarisation beyond it. The motion and its forces are only those within the cell. By the forces that set off that motion, the phonons' mean energy is 52 meV, and so the Huang–Rhys factor is 37. That makes the band 0.75 eV wide at half its height in the cold, and 0.86 eV at 300 K. The two states' parabolas cross 0.30 eV up, which is the classical barrier to capture without light. Any error in HSE06's gap passes into these energies. This capture is at the level (+3/+2), 1.67 eV above the valence-band top and 3.47 eV below the conduction-band bottom. That isn't among the levels above, since the state at a charge of +2 misses being stable by 0.45 eV where it comes nearest. In that state, with one unpaired electron and 61% of the atoms' spin on two Si and three N, its 2 nearest Si (at first 1.70 Å away) move about 0.1 Å outwards. Stiff modes rule the phonons' mean energy, so the Huang–Rhys factor is a lower bound. The electron is taken from its band's edge, though by this method it first traps itself in this crystal, by 0.51 eV, which would lower the zero-phonon line by as much. In our tests in GaN, this method's emission peaks were 0.15 to 0.9 eV too low.", "That near the conduction-band bottom, and at so high a charge, (−2/−3) may not lie in the gap at all, given the error of the correction for the cell's size.", "A separate search, for the crystal's doping limits, found this defect lower, with a formation energy at the valence-band top of 10.16 eV at a charge of −2 and 14.84 eV at −3, though perhaps on another site. So a stable charge or a level may be missing or wrong here.", "N₂ is taken as no richer than at 1000 K and 1 bar, and all else is at 0 K. With the Fermi level less than 1.32 eV above the valence-band top its energy is below zero, so it would form until it had pushed the Fermi level back.", "By this method, the last electron at a charge of −2 and −3 is bound hardly more deeply, if at all, than one that traps itself in the perfect crystal, which gains 0.51 eV with its self-interaction avoided. So it may belong or pass to the host, and those charges may not be stable. The charge −2 is stable by only 0.03 eV, which is within this method's error, so it may not be stable at all. Only the nearest neighbours are listed, so longer bonds may be left out. HSE06 often makes so wide a gap too narrow, by a few tenths of an eV or, in the widest, by over 2 eV, so levels may lie further from one edge or both than is given, and one just inside the true gap may be missed. The edges' error also passes into the formation energies of charged states, and of those with a shallow or localised carrier."]}, "run_times": {"this_property": ["Our DFT code, r²SCAN single point (36 atoms, 30 k-points): 22 s on 4 vCPUs (AMD EPYC).", "Our DFT code, HSE06 single point with band energies (36 atoms, 18 k-points, bands at 6 k-points): 3.4 min on 16 vCPUs (AMD EPYC).", "Our DFT code, r²SCAN single point with band energies (36 atoms, 72 k-points, bands at 4 k-points): 16 s on 16 vCPUs (AMD EPYC).", "Our DFT code, r²SCAN DFPT Γ-point phonons, permittivity and Born charges with their ground state (36 atoms, 30 k-points, further k-points of its own for the field's response): 2.4 min on 16 vCPUs (AMD EPYC).", "pydefect, finite-size charge corrections, 27 runs: 2 to 3 s each on 4 vCPUs, summing to 68 s.", "Its runs, timed or not, include those on the perfect crystal, and any on an element, but not those behind its hull of competing phases."]}}